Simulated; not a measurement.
{"formula": "HgInAsSe", "space_group": "R3m", "property": "point defect", "of": {"defect": "As vacancy"}, "method": {"name": "r²SCAN+rVV10 supercell at one k-point, searched from several starting structures in PBEsol, corrected for its size, and set against HSE06's band edges", "program": "VASP 6.6.1, with our DFT code for the band edges and the permittivity, and pydefect 0.10.1 for the correction", "known_error": "Seven anion vacancies' levels were 0.6 eV from measured ones on average; formation energies were 0.5 eV off for Schottky and Frenkel pairs, nearly all in halides, and a like calculation of neutral oxygen vacancies was 0.8 eV off; those tests had no host whose gap r²SCAN closes."}, "caution": "Some of these results are doubtful; see the notes after them.", "structure": {"cell": {"a": 4.311, "c": 21.274}, "sites": [["Hg", "3a", 0, 0, 0], ["In", "3a", 0, 0, 0.4926], ["As", "3a", 0, 0, 0.1207], ["Se", "3a", 0, 0, 0.6159]], "relaxed_in": "r²SCAN+rVV10", "starting_structure": "a calculated one, made by putting other elements into a structure from the Materials Project or the Crystallography Open Database and relaxing it with the learned potential PET-OMat"}, "values": {"host_band_gap_eV": 0.2, "stable_charges": [3, 1], "further_charges_may_be_stable": true, "transition_levels": [{"charges": "+3/+1", "above_valence_band_eV": 0.05, "below_conduction_band_eV": 0.16}], "formation_energy_with_fermi_level_at_valence_band_top_eV": {"+3": 1.7, "+1": 1.79}, "formation_energy_with_fermi_level_in_mid_gap_eV": 1.9, "growth_for_these_energies": {"favours_the_defect": "most", "chemical_potentials_from_elements_at_0_K_eV": {"As": 0.0}, "in_equilibrium_with": ["the phases into which the crystal would decompose, in its place", "elemental As"]}}, "ground_state": {"method": "r²SCAN+rVV10", "program": "our DFT code", "energy_above_hull_meV_per_atom": 24, "magnetic_order": "none"}, "notes_on_the_results": {"notes": ["Charges from +3 to +1 were calculated, in a supercell of 48 atoms whose images lie 11.4 Å apart. There, at one mean-value k-point, away from Γ, VASP relaxed seven defect structures with PBEsol, and then, with r²SCAN+rVV10, the best at each charge that the defect held. A relaxation stops, often at its first step in the second functional, once it is predicted to gain under 4 meV more in the first or 8 meV in the second, and that gain is counted. One that runs out of steps may have up to 50 meV left. The size correction (after Kumagai and Oba) uses a static permittivity of 16.0 to 18.5 by axis, from our DFT code's perturbation theory with r²SCAN. That functional gives this crystal next to no gap, so the permittivity is a rough one, from a coarse k-mesh that avoids the points of high symmetry.", "Aligned by the mean electrostatic potential, HSE06's valence-band top lies 0.18 eV below r²SCAN+rVV10's, and its conduction-band bottom 0.03 eV above r²SCAN+rVV10's, whose gap is 0.00 eV with the supercell's settings. Since its bands meet or nearly do, r²SCAN+rVV10's edges needn't be the same states as HSE06's, so whatever rests on them is rough. Spin–orbit coupling is left out, and may narrow that gap by up to a few tenths of an eV. Unless it is said below, a deep level stays put while those edges move, so its depth changes by that edge's shift.", "The level (+3/+1) takes more than one electron at once (negative U), and there the charge +2 lies at most 0.05 eV higher (as +1 with a free hole).", "At a charge of +3, its nearest Hg (at first 2.57 Å away) moves about 0.9 Å outwards, and its 3 nearest In (at first 2.62 Å away) move about 0.6 Å outwards. At a charge of +1, one Hg atom nearby moves 1.3 Å towards the site, and then has 1 In at 2.99 Å and 3 Se at 3.17 Å.", "These energies put the crystal 24 meV per atom above its competing phases of other formulas, which is within the functional's error, so it is taken as level with them, which narrows the chemical potentials' range or fixes them.", "No run was made at a negative charge, since the search stops where PBEsol shows no level of the defect's own for more electrons, so such a state isn't ruled out. That near the valence-band top, and at so high a charge, (+3/+1) may not lie in the gap at all, given the error of the correction for the cell's size.", "With the Fermi level at the valence-band top, Se on As's site and a distant vacancy of Se together cost 1.5 eV less, so there this vacancy may turn into such a pair. No charge more negative than +1 was calculated. The defect may rearrange again to take more carriers, so which of those are stable isn't known.", "These numbers aren't settled, and are only for information. With the Fermi level at the valence-band top, the formation energy came out at 2.00 eV at a charge of 0. Counted from the valence-band top, the runs put the level (+1/0) at 0.20 eV.", "The level (+3/+1) lies inside r²SCAN's own valence band, and would leave the gap if it moved with that edge to HSE06's. With so narrow a gap in r²SCAN the bands are far from parabolic, so the band mass is rough, and so is a shallow level's depth. Only the nearest neighbours are listed, so longer bonds may be left out.", "The remaining notes are on the crystal's structure and ground state.", "The ground state's bands, in r²SCAN+rVV10, touch or overlap only slightly, and that functional can close a real gap."]}, "run_times": {"this_property": ["Our DFT code, r²SCAN single point, 2 runs (4 atoms): 4 s (108 k-points) and 31 s (2,048 k-points) on 4 vCPUs (AMD EPYC).", "Our DFT code, r²SCAN single point with band energies, 2 runs (4 atoms, 500 k-points): 13 s (bands at 3 k-points) and 22 s (bands at 213 k-points) on 4 vCPUs (AMD EPYC).", "Our DFT code, r²SCAN single point with band energies (4 atoms, 500 k-points, bands at 663 k-points): 14 s on 16 vCPUs (AMD EPYC).", "Our DFT code, HSE06 single point (4 atoms, 196 k-points): 37 s on 16 vCPUs (AMD EPYC).", "Our DFT code, HSE06 single point with band energies, 2 runs (4 atoms, 196 k-points, bands at 3 k-points): 47 to 57 s each on 16 vCPUs (AMD EPYC).", "Our DFT code, r²SCAN single point with band energies (4 atoms, 196 k-points, bands at 4 k-points): 4 s on 4 vCPUs (AMD EPYC).", "Our DFT code, r²SCAN DFPT permittivity and Born charges with their ground state (4 atoms, 64 k-points): 82 s on 4 vCPUs (AMD EPYC).", "Our DFT code, r²SCAN DFPT Γ-point phonons with their ground state (4 atoms, 64 k-points): 3.2 min on 4 vCPUs (AMD EPYC).", "pydefect, finite-size charge corrections, 9 runs: 2 to 3 s each on 4 vCPUs (AMD EPYC), summing to 21 s.", "Its runs, timed or not, include those on the perfect crystal, and any on an element, but not those behind its hull of competing phases."]}}